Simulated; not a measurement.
{"formula": "Ba2Zn3In5", "space_group": "P-4m2", "property": "orbital make-up of the electronic states", "method": {"name": "r²SCAN, with Löwdin's projections of the states", "program": "our DFT code", "known_error": "In our tests on 61 crystals, our DFT code and VASP agreed within 0.05 eV on a centre and 1 point on a share nine times in ten, but another choice of orbitals often changes a share by 10 to 60% of itself, and typically moves a centre by 0.1 eV, or by 0.3 for an early metal's d and 0.7 for a metal's p."}, "notes": ["Our DFT code projects the states on free atoms' orbitals, made orthogonal by Löwdin's method, and our own script averages over energy, so counts and shares are approximate.", "A shell's centre is the mean energy of the middle 80% of its filled states, over all its element's atoms, and its marks are the means around their 10% and 90% points. Its count includes its share of the bonds, so a formally empty shell has one too.", "In our tests against measurement (in arXiv:1505.05245 and arXiv:2007.11150), r²SCAN put the d states of Zn and Cd 1.6 to 3.2 eV too high.", "Energies are from the Fermi level, and states are counted down to −17 eV. A shell may have gaps between its marks, so its centre is a mean and needn't be a level. Weight in a distant band can pull a mark far out, and the centre too.", "Densities of states are of both spins, and are converged to about 5%, except beside narrow peaks and in dips. Those at the Fermi level are averaged over about 0.1 eV, so beside a steep edge they take in its tail.", "The rest of the states lies in shells that aren't named, such as most elements' outer s, or in no orbital, as between the atoms. Most metals' empty p shells aren't projected on, so their neighbours' counts and shares take in part of that weight.", "The empty d shell of Ba is projected on for the shares, and not for the counts.", "The d shell of Ba is wide enough to take in part of the neighbours' states, so its weight at the Fermi level can be too high.", "These states are calculated without spin–orbit coupling, which would split Ba 5p and In 5p."], "structure": {"cell": {"a": 4.782, "c": 11.678}, "sites": [["Ba", "2g", 0, 0.5, 0.236], ["Zn", "1a", 0, 0, 0], ["Zn", "2g", 0, 0.5, 0.8867], ["In", "1b", 0.5, 0.5, 0], ["In", "1c", 0.5, 0.5, 0.5], ["In", "1d", 0, 0, 0.5], ["In", "2g", 0, 0.5, 0.6545]], "relaxed_in": "r²SCAN", "starting_structure": "a calculated one from the Alexandria database"}, "values": {"filled_shells": {"Ba 5p": {"electrons_per_atom": 6.0, "centre_eV": -13.81, "lower_mark_eV": -13.9, "upper_mark_eV": -13.5}, "Zn 3d": {"electrons_per_atom": 10.0, "centre_eV": -7.32, "lower_mark_eV": -7.6, "upper_mark_eV": -7.0}, "In 5s": {"electrons_per_atom": 1.3, "centre_eV": -5.45, "lower_mark_eV": -8.3, "upper_mark_eV": -1.9}, "In 5p": {"electrons_per_atom": 2.5, "centre_eV": -2.63, "lower_mark_eV": -7.4, "upper_mark_eV": -0.5}}, "states_at_the_fermi_level_per_eV_per_atom": 0.39, "mean_states_per_eV_per_atom_in_ranges_from_the_fermi_level": {"−1.5 to 0 eV": 0.48, "−0.3 to 0 eV": 0.49, "0 to 0.3 eV": 0.39, "0 to 1.5 eV": 0.31}, "shares_at_the_fermi_level_percent": {"In 5p": 42, "Ba 5d": 30, "In 5s": 6, "Zn 3d": 1, "the rest": 22}, "states_at_the_fermi_level_per_eV_per_atom_of_its_element": {"Ba 5d": 0.57, "Zn 3d": 0.008, "In 5s": 0.048, "In 5p": 0.32}}, "ground_state": {"method": "r²SCAN", "program": "our DFT code", "energy_above_hull_meV_per_atom": 56, "magnetic_order": "none"}, "notes_on_the_results": {"notes": ["Within 1.5 eV of the Fermi level the density of states, per eV and atom and averaged over about 0.1 eV, is highest (0.59) at −0.85 eV. It stays above half of that from −2.73 to +0.58 eV, which reaches beyond those 1.5 eV. Within 1.5 eV of the Fermi level it is lowest (0.18) at +0.90 eV.", "The remaining notes are on the crystal's structure and ground state.", "Another structure of this formula, one from Alexandria in space group Ibam, lies 31 meV per atom below the crystal."]}, "run_times": {"this_property": ["Our DFT code, r²SCAN single point with density of states, 2 runs (10 atoms, 192 k-points, 1,176-point k-mesh for the density of states): 36 to 46 s each on 16 vCPUs (AMD EPYC).", "Of these, the runs added for the analysis of the shells (methods run: r²SCAN) used 9.6 vCPU-minutes.", "Of these, the runs added for the analysis of the Fermi level (methods run: r²SCAN) used 12 vCPU-minutes.", "A calculation may also rest on runs that weren't added for it."]}}